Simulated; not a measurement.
{"formula": "Am4Ti4O9S4", "space_group": "Cm", "property": "Bader charges", "method": {"name": "r²SCAN, with Bader's analysis of the density", "program": "our DFT code", "known_error": "In our tests on over 100 crystals, our DFT code's and VASP's mean charges of an element differed by 0.01 e in the median, and by about 0.3 e at most, in perchlorates, where our DFT code's match a calculation with all the electrons."}, "notes": ["Sites are numbered by element in the order of the structure's list, and are given only where an element's atoms differ by 0.05 e or more.", "A Bader charge is not an oxidation state: in a salt it's usually smaller, and in an alloy it also counts how the atoms share the space.", "Our own script averages the atoms' charges, and gives any maximum of the density on a bond between two like atoms of a non-metal or metalloid to those atoms.", "Electrons between the atoms, as in an electride, count as an atom's unless the density has a maximum there.", "The values leave out spin–orbit coupling.", "The remaining notes are on the crystal's structure and ground state.", "Nearly all the compounds of Am from which the hull is built are copies of like elements' compounds, so a missing competing phase is likelier than usual.", "A partly filled 5f shell has several states in r²SCAN, and a calculation can end in one that is up to 0.1 eV per atom above the lowest, with another gap and another ranking of the magnetic orders. In our tests against measurement, r²SCAN bound trivalent americium too weakly, by about 0.8 eV for each Am atom, and tetravalent by 0.4. So it can make americium divalent where it really isn't.", "The ground state's moments on americium are the spins alone, without the orbital moments that spin–orbit coupling brings. In trivalent americium, the usual kind, the orbital moment cancels the spin, so americium may really have no moment.", "r²SCAN puts the filled 5f levels of americium too high and the empty ones too low, which can close a gap.", "Without a U, r²SCAN can turn an insulating oxide or halide with moments into a metal.", "r²SCAN can give a metal moments that are too large, or that the real one lacks, and can choose the wrong order."], "caution": "The crystal's structure or ground state is in some doubt; see the notes after the results.", "values": {"mean_charges_e": {"Am": 1.91, "Ti": 2.13, "O": -1.26, "S": -1.22}, "charges_of_unlike_sites_e": {"Am1": 1.99, "Am2": 1.84, "Am3": 1.84, "Am4": 1.97, "Ti1": 2.0, "Ti2": 2.01, "Ti3": 2.26, "Ti4": 2.26, "O1": -1.27, "O2": -1.21, "O3": -1.26, "O4": -1.27, "O5": -1.27, "O6": -1.23, "O7": -1.25, "O8": -1.27, "O9": -1.27, "S1": -1.21, "S2": -1.23, "S3": -1.25, "S4": -1.18}, "mean_basin_volumes_Å3": {"Am": 17.6, "Ti": 8.0, "O": 12.6, "S": 24.1}}, "structure": {"cell": {"a": 18.139, "b": 3.704, "c": 12.735, "beta": 133.21}, "sites": [["Am", "2a", 0, 0, 0], ["Am", "2a", 0.0162, 0, 0.4702], ["Am", "2a", 0.2901, 0, 0.1313], ["Am", "2a", 0.3181, 0, 0.6218], ["Ti", "2a", 0.0423, 0, 0.7761], ["Ti", "2a", 0.2765, 0, 0.8491], ["Ti", "2a", 0.5958, 0, 0.3465], ["Ti", "2a", 0.7225, 0, 0.2747], ["O", "2a", 0.1215, 0, 0.4059], ["O", "2a", 0.1702, 0, 0.8412], ["O", "2a", 0.1969, 0, 0.2178], ["O", "2a", 0.3894, 0, 0.8705], ["O", "2a", 0.4819, 0, 0.3255], ["O", "2a", 0.5697, 0, 0.1816], ["O", "2a", 0.7492, 0, 0.4419], ["O", "2a", 0.8329, 0, 0.2888], ["O", "2a", 0.9277, 0, 0.752], ["S", "2a", 0.4706, 0, 0.5988], ["S", "2a", 0.6129, 0, 0.967], ["S", "2a", 0.6989, 0, 0.6591], ["S", "2a", 0.8572, 0, 0.0313]], "relaxed_in": "r²SCAN", "starting_structure": "a guess, made by putting other elements into another crystal's structure, with its cell estimated from like compounds, by learned potentials and a fit to DFT's volumes"}, "ground_state": {"method": "r²SCAN", "program": "our DFT code", "energy_above_hull_meV_per_atom": 32, "magnetic_order": "antiferromagnetic", "kind_of_order_is_decided_in_this_method": false}, "notes_on_the_results": {"notes": ["The remaining notes are on the crystal's structure and ground state.", "The magnetic order is undecided, since the lowest states are too close to rank with confidence."]}, "run_times": {"this_property": ["Our DFT code, r²SCAN single point with Bader charges (42 atoms, 160 k-points, spin-polarised): 19 min on 16 vCPUs (Intel Xeon)."]}}